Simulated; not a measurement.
{"formula": "Sr2Cr2O5N", "space_group": "P4/mmm", "property": "plasma frequency and Fermi velocity", "method": {"name": "r²SCAN+U (U = 1 eV on Cr)", "program": "The DFT code and BoltzTraP2 26.3.1", "known_error": "In our tests on 28 metals, its plasma frequencies missed the measured ones by 13% in the median and were mostly too high, most of all in the magnets Fe and FeSn, at 1.7 and 2.6 times the measured."}, "notes": ["BoltzTraP2 interpolated the bands from 413 irreducible k-points. The sums over the Fermi surface are at 300 K, without spin–orbit coupling, averaged over magnetic domains. The plasma frequency is Drude's, unscreened. All electrons are taken to have one mean free path λ, which isn't calculated. Correlations that make electrons heavier are left out.", "These figures depend on the U, and this method can leave a real Mott insulator metallic.", "These are the figures of the magnetic order that is given, and can change much with that order.", "The remaining notes are on the crystal's structure and ground state.", "r²SCAN+U can choose the wrong magnetic order, or give one to a crystal that really has none."], "caution": "The crystal's structure or ground state is in some doubt; see the notes after the results.", "structure": {"cell": {"a": 3.872, "c": 7.47}, "sites": [["Sr", "1a", 0, 0, 0], ["Sr", "1b", 0, 0, 0.5], ["Cr", "2h", 0.5, 0.5, 0.2591], ["O", "1c", 0.5, 0.5, 0], ["O", "4i", 0, 0.5, 0.2525], ["N", "1d", 0.5, 0.5, 0.5]], "relaxed_in": "r²SCAN+U (U = 1 eV on Cr)", "starting_structure": "a calculated one from the Open Quantum Materials Database"}, "values": {"plasma_frequency_eV": 1.84, "rms_fermi_velocity_1e5_m_per_s": 2.3, "resistivity_times_mean_free_path_1e-16_ohm_m2": 34.6, "lowest_plasma_frequency_eV": 0.6, "highest_plasma_frequency_eV": 2.22, "resistivity_times_mean_free_path_along_best_axis_1e-16_ohm_m2": 24.3, "resistivity_times_mean_free_path_along_worst_axis_1e-16_ohm_m2": 232}, "ground_state": {"method": "r²SCAN+U", "program": "dft", "energy_above_hull_meV_per_atom": 252, "magnetic_order": "antiferromagnetic", "kind_of_order_is_decided_in_this_method": false}, "notes_on_the_results": {"notes": ["The plasma frequency is 2.22 eV in the ab plane and 0.60 along c, with a root mean square of 1.84. On their own k-mesh, these sums have 0.28 states per eV and atom at the Fermi level.", "The resistivity times λ is 24.3 × 10⁻¹⁶ Ω m² in the ab plane and 232 along c, with a harmonic mean of 34.6.", "The remaining notes are on the crystal's structure and ground state.", "The magnetic order is undecided, since the states that were compared may fill their orbitals differently.", "In its magnetic order, a distortion strains the crystal by up to 1.3%, which is averaged out in the structure that is given.", "The crystal comes out as a metal with its U, which suits insulators: a U favours moments, and an order of charges or orbitals that would open a gap can be missed."]}, "run_times": {"this_property": ["r²SCAN+U single point with band energies, 5 runs (20 atoms, 400 k-points, spin-polarised): from 16 s (bands at 70 k-points) to 97 s (bands at 320 k-points) on 16 vCPUs, summing to 5.1 min.", "BoltzTraP2, band interpolation and Boltzmann transport, 3 runs (20 atoms, 12 bands): from 4 s (70 irreducible k-points) to 5 s (413 irreducible k-points) on 4 vCPUs (AMD EPYC), summing to 14 s.", "Together these used 83 vCPU-minutes."]}}